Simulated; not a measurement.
{"material": "amorphous Si₆₉H₃₁ at 1.891 g/cm³", "family": "covalent amorphous films", "design": {"base": "Si", "second": "H", "second_percent": 31, "third": null, "third_percent": 0, "fourth": null, "fourth_percent": 0, "packing": 87}, "nominal_atomic_percent": {"H": 31.0, "Si": 69.0}, "method": "One cell of this glass, which learned potentials quenched from the melt and DFT then relaxed. One cell's values scatter about the glass's. Springs hindered gas molecules from forming while it was hot, and where there is Si they also hinder any O from bonding to C or H. The density is an input. So fast a quench leaves far more dangling bonds than a real film has, and the composition may really crystallise or unmix. VASP then calculated the cells in r²SCAN+rVV10 at one k-point, without spin. A cell counts as relaxed if no force is over 0.15 eV/Å. A learned potential proposes how the ions follow a strain or a field, and directions in which it slides are pinned. That can leave one cell's modulus a fifth too high. The moduli are Voigt's averages, an upper bound. Neighbours are counted within 0.4 Å of the sum of their covalent radii but not across four-membered rings, and their means are over the atoms other than hydrogen. The mean bond length averages each kind of bond's median, and leaves out bonds to hydrogen. The formation energy is from the elements' crystals and molecules, whose runs had their own cutoff and k-meshes, with no correction. The electrons' responses are plain r²SCAN's. ε∞ and the Born charges are from our DFT code, by perturbation theory on a 6×6×6 mesh, and the ions' part of κ from its r²SCAN+rVV10 forces at one k-point, all with the cells as VASP had relaxed them. VASP's spectrum, of independent electrons on a 2×2×2 mesh, serves only to test each cell's gap and ε∞. No index is given.", "check_against_measurements": {"summary": "Against measurements on deposited films, at their measured densities, this method's mean error, and its root-mean-square error in a change, were: Young's modulus 15% high and 31% (9 cases, and 4 with no value); index 31% high and 76% (10 cases, and 7 with no value); dielectric constant κ 4% low and 23% (13 cases, and 1 with no value). Over amorphous materials of all sorts, they were 1% high and 2% for 50 bond lengths, and 1% high and 13% for 53 coordination numbers. The index did no better than predicting no change. No formation energy or thermal conductivity was compared. Those cases had ε∞, the Born charges and the forces from VASP, so κ with our DFT code's hasn't been compared with measurements.", "properties": {"Young's modulus": {"bar": "missed, with an error in a change of 31%, against a bar of 22% and 143% for predicting no change", "least_change_taken_as_resolved": "37%"}, "dielectric constant κ": {"bar": "missed, with an error in a change of 23%, against a bar of 15% and 40% for predicting no change", "least_change_taken_as_resolved": "27%"}, "mean bond length": {"bar": "missed, with an error in a change of 2.7% among films, against a bar of 2% and 22% for predicting no change", "least_change_taken_as_resolved": "4%"}, "mean coordination number": {"bar": "missed, with an error in a change of 13% (15% among films), against a bar of 10% and 69% for predicting no change", "least_change_taken_as_resolved": "17%"}}, "failed": {"refractive index": "an error in a change of 76%, against a bar of 3.5% and 18% for predicting no change"}}, "atoms_in_the_cell": {"H": 40, "Si": 89}, "density_g_per_cm3": 1.891, "youngs_modulus_gpa": 71.774, "mean_coordination": 3.955, "mean_bond_length_angstrom": 2.375, "formation_energy_ev_per_atom": 0.225, "pressure_gpa": -1.764, "static_dielectric_constant": 13.105, "bulk_modulus_gpa": 41.572, "shear_modulus_gpa": 29.603, "electronic_dielectric_constant": 11.667, "hse06_gap_between_levels_at_gamma_ev": 0.709, "failures": [], "structure_from_the_learned_potential": {"cubic_cell_side_angstrom": 13.065, "positions_angstrom": {"H": [[0.747, 4.341, 6.176], [3.911, 2.246, 8.102], [4.165, 4.764, 10.212], [8.076, 5.374, 3.276], [1.828, 11.356, 10.325], [3.353, 1.934, 10.518], [5.884, 1.008, 9.306], [0.957, 1.636, 12.081], [3.73, 2.619, 2.954], [8.313, 3.807, 6.053], [3.798, 13.018, 9.425], [1.617, 5.548, 4.848], [1.379, 6.492, 9.163], [1.062, 11.325, 8.345], [1.164, 3.165, 4.305], [9.4, 10.207, 5.162], [12.401, 2.125, 7.388], [2.328, 7.889, 10.382], [6.713, 3.276, 8.378], [8.251, 12.324, 9.39], [10.318, 4.745, 3.941], [11.198, 11.305, 5.224], [10.444, 5.905, 11.779], [1.032, 3.73, 8.434], [8.826, 7.518, 3.923], [12.33, 12.976, 8.692], [5.537, 4.954, 7.214], [4.49, 11.329, 6.05], [4.645, 7.697, 10.829], [4.277, 4.113, 1.701], [1.477, 1.017, 5.123], [6.737, 10.479, 12.74], [12.22, 8.775, 10.48], [11.666, 2.188, 9.451], [1.507, 4.353, 10.421], [0.947, 11.901, 12.466], [10.173, 0.395, 8.579], [12.709, 10.926, 9.784], [12.707, 12.569, 6.617], [11.562, 2.804, 11.706]], "Si": [[7.223, 2.843, 5.697], [1.988, 10.453, 7.592], [10.039, 6.905, 7.068], [3.362, 9.867, 12.597], [2.115, 8.511, 4.715], [3.825, 1.141, 3.141], [5.98, 8.656, 2.382], [10.629, 7.466, 1.362], [1.451, 6.31, 1.779], [5.22, 6.994, 0.782], [4.737, 5.703, 4.41], [5.198, 0.143, 12.175], [3.055, 11.666, 5.868], [11.662, 8.868, 4.092], [9.535, 8.549, 3.11], [10.877, 12.583, 2.243], [8.74, 0.59, 8.92], [7.074, 0.338, 0.485], [9.76, 6.855, 9.493], [11.724, 12.661, 5.512], [8.044, 4.483, 0.199], [2.946, 0.896, 5.357], [2.451, 6.329, 3.903], [10.925, 3.076, 10.385], [7.515, 2.299, 3.452], [7.915, 11.115, 0.348], [3.963, 9.75, 8.637], [11.475, 9.365, 0.341], [4.689, 10.635, 2.706], [12.599, 0.504, 3.575], [11.239, 4.935, 7.411], [8.472, 2.167, 12.872], [11.601, 4.07, 1.098], [5.152, 4.106, 11.132], [10.466, 2.053, 1.063], [11.678, 4.696, 3.317], [6.144, 0.594, 2.725], [7.982, 0.848, 6.696], [4.245, 7.55, 7.877], [3.467, 2.75, 6.771], [7.387, 4.377, 2.407], [12.776, 2.843, 4.285], [7.048, 3.713, 9.765], [7.826, 7.838, 6.437], [6.541, 7.428, 8.416], [5.229, 12.816, 9.789], [6.205, 7.661, 4.566], [0.969, 8.44, 6.782], [4.796, 9.187, 10.801], [9.644, 1.319, 3.232], [11.582, 0.228, 0.146], [2.935, 7.641, 0.378], [11.602, 2.85, 6.357], [10.4, 10.2, 8.102], [2.582, 10.642, 3.821], [9.797, 10.435, 12.094], [1.744, 4.298, 7.261], [5.901, 11.063, 8.335], [10.058, 1.201, 5.595], [8.667, 10.13, 6.458], [2.077, 6.586, 7.857], [4.215, 7.983, 5.625], [8.725, 2.269, 10.542], [0.952, 11.905, 2.668], [6.53, 11.61, 3.866], [1.615, 7.294, 11.545], [0.762, 4.342, 0.379], [2.409, 0.217, 1.459], [13.049, 8.965, 11.717], [5.221, 5.148, 2.209], [5.241, 4.066, 6.053], [7.015, 11.772, 6.272], [11.633, 11.854, 9.358], [12.414, 6.915, 2.832], [3.94, 2.184, 11.87], [4.06, 11.768, 0.656], [0.584, 5.23, 11.19], [6.941, 9.403, 9.653], [11.552, 5.241, 9.743], [7.846, 10.105, 2.487], [11.645, 8.671, 6.585], [1.896, 2.15, 0.06], [10.54, 12.5, 11.334], [9.336, 9.184, 10.059], [1.446, 10.774, 11.629], [12.09, 10.53, 2.361], [6.462, 5.815, 12.11], [10.115, 5.563, 0.132], [7.579, 5.983, 9.939]]}}, "structure_relaxed_by_dft": {"cubic_cell_side_angstrom": 13.065, "positions_angstrom": {"H": [[0.631, 4.389, 6.195], [3.855, 2.284, 8.058], [4.159, 4.77, 10.197], [8.049, 5.381, 3.291], [1.829, 11.256, 10.289], [3.353, 1.936, 10.518], [5.8, 1.048, 9.301], [0.965, 1.689, 12.059], [3.775, 2.64, 2.968], [8.315, 3.837, 6.063], [3.732, 12.95, 9.492], [1.673, 5.52, 4.878], [1.407, 6.549, 9.17], [1.081, 11.387, 8.331], [1.153, 3.164, 4.242], [9.422, 10.224, 5.172], [12.404, 2.137, 7.374], [2.354, 7.919, 10.415], [6.702, 3.23, 8.371], [8.273, 12.336, 9.397], [10.276, 4.746, 3.883], [11.357, 11.238, 5.329], [10.455, 5.961, 11.775], [1.034, 3.753, 8.451], [8.829, 7.52, 3.949], [12.302, 12.986, 8.67], [5.474, 4.939, 7.264], [4.475, 11.302, 6.005], [4.663, 7.662, 10.845], [4.251, 4.147, 1.676], [1.47, 1.012, 5.058], [6.712, 10.459, 12.786], [12.268, 8.725, 10.463], [11.703, 2.186, 9.516], [1.547, 4.331, 10.443], [0.959, 11.912, 12.425], [10.208, 0.412, 8.557], [12.676, 10.909, 9.784], [12.788, 12.679, 6.623], [11.574, 2.797, 11.784]], "Si": [[7.224, 2.863, 5.705], [1.982, 10.478, 7.588], [10.049, 6.864, 7.047], [3.382, 9.872, 12.589], [2.104, 8.539, 4.706], [3.841, 1.152, 3.119], [6.017, 8.674, 2.37], [10.631, 7.445, 1.381], [1.479, 6.339, 1.8], [5.249, 7.002, 0.788], [4.792, 5.743, 4.42], [5.217, 0.164, 12.174], [3.04, 11.67, 5.834], [11.68, 8.853, 4.1], [9.546, 8.541, 3.124], [10.811, 12.491, 2.281], [8.781, 0.606, 8.934], [7.103, 0.343, 0.481], [9.739, 6.817, 9.47], [11.771, 12.646, 5.543], [8.044, 4.482, 0.196], [2.937, 0.904, 5.319], [2.474, 6.349, 3.937], [10.96, 3.092, 10.444], [7.522, 2.299, 3.458], [7.923, 11.102, 0.345], [3.978, 9.76, 8.597], [11.48, 9.327, 0.33], [4.695, 10.643, 2.699], [12.566, 0.485, 3.563], [10.717, 4.68, 7.537], [8.495, 2.168, 12.862], [11.625, 4.113, 1.076], [5.143, 4.098, 11.115], [10.478, 2.118, 1.089], [11.656, 4.688, 3.305], [6.158, 0.593, 2.72], [7.998, 0.872, 6.708], [4.241, 7.549, 7.835], [3.418, 2.784, 6.717], [7.389, 4.368, 2.408], [12.761, 2.835, 4.269], [7.034, 3.712, 9.744], [7.865, 7.844, 6.456], [6.53, 7.424, 8.406], [5.193, 12.833, 9.795], [6.231, 7.699, 4.568], [0.97, 8.456, 6.779], [4.8, 9.155, 10.767], [9.657, 1.299, 3.228], [11.449, 0.235, 0.193], [2.966, 7.66, 0.406], [11.586, 2.843, 6.338], [10.405, 10.173, 8.109], [2.56, 10.651, 3.777], [9.786, 10.36, 12.095], [1.68, 4.323, 7.239], [5.924, 11.085, 8.353], [10.083, 1.172, 5.589], [8.674, 10.15, 6.465], [2.075, 6.594, 7.847], [4.219, 8.053, 5.593], [8.746, 2.316, 10.537], [0.934, 11.925, 2.626], [6.537, 11.615, 3.879], [1.663, 7.267, 11.57], [0.795, 4.375, 0.38], [2.417, 0.233, 1.428], [0.004, 8.923, 11.72], [5.219, 5.149, 2.209], [5.234, 4.089, 6.053], [7.018, 11.797, 6.288], [11.614, 11.846, 9.319], [12.416, 6.895, 2.865], [3.948, 2.192, 11.872], [4.079, 11.787, 0.64], [0.6, 5.229, 11.173], [6.952, 9.396, 9.652], [11.537, 5.209, 9.694], [7.892, 10.128, 2.505], [11.642, 8.645, 6.569], [1.906, 2.181, 0.054], [10.583, 12.419, 11.356], [9.34, 9.133, 10.058], [1.444, 10.75, 11.627], [12.102, 10.49, 2.349], [6.451, 5.796, 12.114], [10.11, 5.579, 0.111], [7.554, 5.979, 9.937]]}}, "run_times": ["melt and quenches on learned NEPs in LAMMPS, and an anneal on PET-MAD-S 1.6, 6 runs (129 atoms): 3,965 to 6,045 s each on 4 vCPUs (AMD EPYC, Intel Xeon).", "r²SCAN response to a field in our DFT code (129 atoms): 156 s on one H100.", "r²SCAN+rVV10 force constants in our DFT code, along moves proposed by the learned potential PET-MAD-S 1.6 (129 atoms): 278 s on 8 vCPUs (AMD EPYC)."]}